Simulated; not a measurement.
{"formula": "Sr6Pd3Ga", "space_group": "P2_1/m", "property": "electric field gradients and quadrupole couplings", "method": {"name": "r²SCAN", "program": "our DFT code", "known_error": "In our tests on 74 crystals, 83 quadrupole couplings of various elements lay typically 10% from the measured ones, and within 25% four times in five, though small ones can be far off."}, "notes": ["The gradients are for atoms at rest. Vzz is the tensor's principal value of largest size. A coupling is the size of eQVzz/h, for the isotope's tabulated quadrupole moment Q (Stone, IAEA, INDC(NDS)-0833, 2021). A site's number counts its element's sites in the structure's order."], "caution": "Some of these results are doubtful; see the notes after them.", "structure": {"cell": {"a": 11.186, "b": 4.436, "c": 14.889, "beta": 111.18}, "sites": [["Sr", "2e", -0.0041, 0.25, 0.3875], ["Sr", "2e", 0.0635, 0.25, 0.9074], ["Sr", "2e", 0.3754, 0.25, 0.5835], ["Sr", "2e", 0.6503, 0.25, 0.1752], ["Sr", "2e", 0.6617, 0.25, 0.9064], ["Sr", "2e", 0.7528, 0.25, 0.6781], ["Pd", "2e", 0.1736, 0.25, 0.1601], ["Pd", "2e", 0.4133, 0.25, 0.9743], ["Pd", "2e", 0.8224, 0.25, 0.5], ["Ga", "2e", 0.4158, 0.25, 0.2686]], "relaxed_in": "r²SCAN", "starting_structure": "a calculated one from the Alexandria database"}, "values": {"sites": {"Sr1": {"Vzz_1e21_V_per_m2": 1.77, "asymmetry": 0.76, "isotope": "87Sr", "quadrupole_coupling_size_MHz": 13.1, "highest_NQR_line_MHz": 2.07}, "Sr2": {"Vzz_1e21_V_per_m2": -2.12, "asymmetry": 0.31, "isotope": "87Sr", "quadrupole_coupling_size_MHz": 15.6, "highest_NQR_line_MHz": 2.59}, "Sr3": {"Vzz_1e21_V_per_m2": 6.01, "asymmetry": 0.15, "isotope": "87Sr", "quadrupole_coupling_size_MHz": 44.3, "highest_NQR_line_MHz": 7.37}, "Sr4": {"Vzz_1e21_V_per_m2": -3.2, "asymmetry": 0.87, "isotope": "87Sr", "quadrupole_coupling_size_MHz": 23.6, "highest_NQR_line_MHz": 3.68}, "Sr5": {"Vzz_1e21_V_per_m2": 6.71, "asymmetry": 0.12, "isotope": "87Sr", "quadrupole_coupling_size_MHz": 49.5, "highest_NQR_line_MHz": 8.24}, "Sr6": {"Vzz_1e21_V_per_m2": 6.16, "asymmetry": 0.03, "isotope": "87Sr", "quadrupole_coupling_size_MHz": 45.5, "highest_NQR_line_MHz": 7.58}, "Pd1": {"Vzz_1e21_V_per_m2": 5.42, "asymmetry": 0.86, "isotope": "105Pd", "quadrupole_coupling_size_MHz": 86.6, "highest_NQR_line_MHz": 23.4}, "Pd2": {"Vzz_1e21_V_per_m2": 8.15, "asymmetry": 0.09, "isotope": "105Pd", "quadrupole_coupling_size_MHz": 130, "highest_NQR_line_MHz": 39.0}, "Pd3": {"Vzz_1e21_V_per_m2": 2.48, "asymmetry": 0.82, "isotope": "105Pd", "quadrupole_coupling_size_MHz": 39.6, "highest_NQR_line_MHz": 10.8}, "Ga": {"Vzz_1e21_V_per_m2": -4.03, "asymmetry": 0.58, "Vzz_axis": "along a", "isotope": "69Ga", "quadrupole_coupling_size_MHz": 16.7, "highest_NQR_line_MHz": 8.78}}}, "ground_state": {"method": "r²SCAN", "program": "our DFT code", "energy_above_hull_meV_per_atom": 82, "magnetic_order": "none"}, "notes_on_the_results": {"notes": ["By Löwdin's projections, Ga's p orbital along the axis of Vzz holds 0.85 electrons, and the two across it 0.76 each on average. These counts move charge from anions to cations, so they compare only between sites with like neighbours, and to about 0.03 electron. In our tests an imbalance of under 0.2 electron followed the gradient poorly.", "The gradient at Pd1, Pd2 and Pd3 is what is left of large parts that cancel. In our repeats of gradients over 0.3 × 10²¹ V/m² that passed our other checks, our DFT code's and VASP's sizes differed by over a quarter at 3 of 36 sites of Pd and 12 of 55 of Pt.", "At Sr1, Sr2, Sr3, Sr4, Sr5, Sr6, Pd1, Pd2 and Pd3, a coarser mesh of k-points may change the gradient by up to a quarter, or by 0.04 × 10²¹ V/m² where it is small.", "Where the asymmetry is near 1, Vzz's sign and axis say little."]}, "run_times": {"this_property": ["Our DFT code, r²SCAN single point with electric field gradients, 2 runs (20 atoms): 27 s (280 k-points) and 29 s (144 k-points) on 16 vCPUs.", "Our DFT code, r²SCAN single point (20 atoms, 144 k-points): 38 s on 16 vCPUs (AMD EPYC).", "Together these used 25 vCPU-minutes."]}}